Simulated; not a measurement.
{"formula": "Mg2IrZn", "space_group": "Cmcm", "property": "optical response and colour of a metal", "method": {"name": "r²SCAN", "program": "dft", "known_error": "In our tests on 21 metals, its reflectance near 633 nm missed the measured one by 4 percentage points in the median, but by 19 to 28 in copper, TiN and AuAl₂, and in an earlier test by 38 in VN."}, "notes": ["The spectrum is that of independent particles, without local fields or spin–orbit coupling. The free electrons' damping isn't calculated, but taken as 0.1 eV. The transitions between bands are smeared by 0.1 eV, and their lifetimes, which would smooth peaks and dips, are left out.", "A reflectance is a flat surface's at normal incidence, and the colour is that of its mirror reflection in daylight. They and ε are means over polarisations. The film is free-standing and has that mean ε, and the sunlight is AM1.5G. The sphere is far smaller than the wavelength, and a value for a range is a mean over photon energy.", "The lowest plasmon is taken as the first energy at which ε₁ rises through zero with an ε₂ under 2, or under 5 if that zero is sharp. The strongest peak of energy loss can lie far higher. Over 8 eV ε₁ often grazes zero, so the plasmon can be many eV wide, and another zero could have counted. Its energy hasn't been tested against measurement."], "structure": {"cell": {"a": 8.045, "b": 6.786, "c": 4.847}, "sites": [["Mg", "8g", 0.1816, 0.3462, 0.25], ["Ir", "4c", 0, 0.6794, 0.25], ["Zn", "4a", 0, 0, 0]], "relaxed_in": "r²SCAN", "starting_structure": "a guess, made by putting other elements into another crystal's structure, and relaxing or resizing it with learned potentials"}, "values": {"unscreened_plasma_energy_of_free_electrons_eV": 4.37, "least_unscreened_plasma_energy_over_polarisations_eV": 3.14, "polarisation_of_plasmon_and_onset": "along c", "lowest_plasmon_eV": 13.31, "interband_onset_eV": null, "reflectance_percent": {"450 nm": 48, "550 nm": 51, "633 nm": 50, "650 nm": 50}, "permittivity_at_633_nm": {"ε1": 1.5, "ε2": 17}, "interband_ε2": {"0.5 eV": 26, "0.75 eV": 21, "1 eV": 25, "1.25 eV": 23, "1.5 eV": 19, "2 eV": 17, "3 eV": 13, "5 eV": 5.2}, "colour_CIELAB": {"L*": 77, "a*": -2, "b*": 3, "C*": 3}, "sunlight_absorbed_by_an_opaque_piece_percent": 44, "daylight_through_a_10_nm_film_percent": 26, "width_of_hyperbolic_range_eV": 0.0, "absorption_of_a_small_sphere_in_water_um2_per_um3": {"400 to 700 nm": 17, "700 to 1350 nm": 6.6}, "mean_interband_ε2_from_800_to_2500_nm": 22}, "ground_state": {"method": "r²SCAN", "program": "dft", "energy_above_hull_meV_per_atom": 0, "magnetic_order": "none"}, "notes_on_the_results": {"notes": ["The free electrons' plasma energy is 4.37 eV (4.7 along a, 3.1 along b and 5.0 along c). The plasmon is given for light polarised along c, where the crystal conducts best. That polarisation's ε₁ first rises through zero at 2.36 eV, but with an ε₂ of 13 that is too damped to count as a plasmon. The lowest zero that is sharp, or has little loss, is the plasmon at 13.31 eV.", "For light polarised along c, the ε₂ of the transitions between bands is already over 1 at 0.3 eV, the lowest energy that is looked at, so no onset is given. A clear window, in which it stays under 1 just above the plasmon, is looked for only where the plasmon lies under 5 eV.", "At 633 nm, by axis, ε is 0.29 + 15i along a, 5.7 + 19i along b and −1.4 + 17i along c. Depending on the polarisation, it reflects 49% along a, 49% along b and 53% along c, a contrast of 3 points by the unrounded values.", "The absorption of a small sphere of it in water has no strong, clear peak between 0.5 and 5 eV, but rises to 98 μm² per μm³ by 5 eV. The sphere's plasmon needs ε₁ near −3.5 and a small ε₂.", "From 0.60 eV to 3.81 eV, ε₁ is negative for one polarisation and positive for another. But to count as hyperbolic it has to be larger in size than ε₂ in both, and no such range is 0.05 eV wide. Within that stretch it comes nearest at 0.87 eV, where ε is −20 + 17i along a, 12 + 30i along b and −12 + 31i along c."]}, "run_times": {"this_property": ["r²SCAN single point with independent-particle optics (8 atoms, 448 k-points, 112-point k-mesh for the optics, 100 bands, k·p interpolation between the k-points): 62 s on 4 vCPUs (AMD EPYC)."]}}